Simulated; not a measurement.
{"formula": "Zr5Ni2Pt", "space_group": "I4/mcm", "property": "relaxed structure and formation energy", "method": {"name": "r²SCAN", "program": "dft", "known_error": "On alloys and other crystals with few anions or none in our tests, it missed measured formation enthalpies by 0.05 eV per atom and volumes by 1.5% on average. Its competing phases and elements may have used any of our builds. Put on one zero, their energies agreed within 0.13 meV per atom in nine of ten, but about one magnetic run in fifty ended in another state."}, "notes": ["A learned potential took the relaxation's first steps, and DFT finished it. No distortion of lower symmetry was looked for, except any that an order of spins or orbitals brings, so the crystal may be unstable against one.", "The values with spin–orbit coupling rest on a further run, with no atom moved. All the others leave it out.", "The hull is built from a list of measured and predicted phases of these elements, in the same method. Most of those were relaxed by a learned potential and then loosely by DFT, which in a few left the potential's cell as it was.", "In our tests the cohesive energies of 22 transition metals missed by 0.4 eV per atom on average, and a compound carries its elements' errors in proportion.", "The states at the Fermi level are averaged over about 0.1 eV.", "A label such as Zr1 counts that element's sites, in the structure's order.", "The formation energy is relative to ω-Zr (lower in r²SCAN than its usual form), ferromagnetic fcc Ni and fcc Pt.", "Our list of phases has no other structure of this formula, so none was compared."], "structure": {"cell": {"a": 6.637, "c": 13.616}, "sites": [["Zr", "4c", 0, 0, 0], ["Zr", "16l", 0.1652, 0.6652, 0.1484], ["Ni", "8h", 0.3706, 0.8706, 0], ["Pt", "4a", 0, 0, 0.25]], "relaxed_in": "r²SCAN", "before_relaxation": {"source": "a calculated one from the Alexandria database", "space_group": "I4/mcm", "cell": {"a": 6.673, "c": 13.68}, "sites": [["Zr", "4c", 0, 0, 0], ["Zr", "16l", 0.1648, 0.6648, 0.1491], ["Ni", "8h", 0.3708, 0.8708, 0], ["Pt", "4a", 0, 0, 0.25]]}}, "values": {"formation_energy_eV_per_atom": -0.499, "energy_above_hull_meV_per_atom": 44, "cohesive_energy_eV_per_atom": 5.93, "band_gap_eV": 0.0, "states_at_fermi_level_per_eV_per_atom": 1.09, "unenhanced_sommerfeld_coefficient_mJ_per_K2_per_mol_of_atoms": 2.58, "density_g_per_cm3": 8.51, "volume_Å3_per_atom": 18.75, "magnetic_order": "none", "formation_energy_with_spin_orbit_eV_per_atom": -0.504, "band_gap_with_spin_orbit_eV": 0.0, "states_at_fermi_level_with_spin_orbit_per_eV_per_atom": 1.09, "dimensions_of_bonding": 3, "is_polar": false, "nearest_neighbours_Å": {"Ni–Ni": 2.43, "Zr–Ni": 2.61, "Zr–Pt": 2.84}, "neighbours": {"Zr1": "4 Ni at 2.61 Å, 8 Zr at 3.20 Å and 2 Pt at 3.40 Å", "Zr2": "3 Ni (1 at 2.79 and 2 at 2.82 Å), 2 Pt at 2.84 Å and 10 Zr at 3.10 to 3.53 Å", "Ni": "1 Ni at 2.43 Å and 8 Zr (2 at 2.61, 2 at 2.79 and 4 at 2.82 Å)", "Pt": "10 Zr (8 at 2.84 and 2 at 3.40 Å)"}, "lowest_mixture_of_other_formulas": [{"formula": "ZrNi", "space_group": "Cmcm", "share_of_atoms": 0.5, "formation_energy_eV_per_atom": -0.456, "structure_is_from": "the Materials Project"}, {"formula": "Zr3Pt", "space_group": "I-42m", "share_of_atoms": 0.5, "formation_energy_eV_per_atom": -0.63, "structure_is_from": "our own calculations"}], "energy_above_that_mixture_meV_per_atom": 44}, "notes_on_the_results": {"notes": ["No lower state came from starting with parallel or opposed spins."]}, "run_times": {"relaxation_and_ground_state": ["The learned potential PET-OMat, first guess at the structure, which DFT may not use (16 atoms): 7 s on 4 vCPUs (AMD EPYC).", "r²SCAN single point, 14 runs (16 atoms): from 16 s (147 k-points, light settings) to 79 s (147 k-points, spin-polarised, light settings) on 4 vCPUs (Intel Xeon), summing to 12 min.", "r²SCAN single point, 5 runs (16 atoms, 147 k-points, spin-polarised, light settings): 24 to 30 s each on 16 vCPUs, summing to 2.2 min.", "r²SCAN relaxation (16 atoms, 147 k-points, 4 steps): 12 s on 16 vCPUs (Intel Xeon).", "r²SCAN single point with band energies (16 atoms, 147 k-points, bands at 90 k-points): 8 s on 16 vCPUs (AMD EPYC).", "r²SCAN single point with density of states (16 atoms, 75 k-points, 600-point k-mesh for the density of states): 7 s on 16 vCPUs (AMD EPYC).", "r²SCAN+SOC single point with density of states (16 atoms, 75 k-points, 600-point k-mesh for the density of states): 37 s on 16 vCPUs (Intel Xeon).", "Together these used 1.7 vCPU-hours."]}}